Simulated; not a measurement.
{"formula": "GdCuPb", "space_group": "P6_3mc", "property": "relaxed structure and formation energy", "method": {"name": "r²SCAN", "program": "our DFT code", "known_error": "On alloys and other crystals with few anions or none in our tests, it missed measured formation enthalpies by 0.05 eV per atom and volumes by 1.5% on average. Its competing phases and elements may have used one too. Put on one zero, their energies agreed within 0.13 meV per atom in nine of ten, but about one magnetic run in fifty ended in another state."}, "notes": ["A learned potential took the relaxation's first steps, and DFT finished it. No distortion of lower symmetry was looked for, except any that an order of spins or orbitals brings, so the crystal may be unstable against one.", "The values with spin–orbit coupling rest on a further run, with no atom moved and the spins started along c. All the others leave it out. In our tests on six compounds, our DFT code and VASP differed by 0.01 eV per atom on average in the coupling's effect on the formation energy.", "The hull is built from a list of measured and predicted phases of these elements, in the same method. Most of those were relaxed by a learned potential and then loosely by DFT, which in a few left the potential's cell as it was.", "In our tests the cohesive energies of 22 transition metals missed by 0.4 eV per atom on average, and a compound carries its elements' errors in proportion.", "Without spin–orbit coupling, which lowers free atoms of Tl, Pb, Bi and Po, the cohesive energy is too high.", "The states at the Fermi level are averaged over about 0.1 eV.", "The formation energy is relative to ferromagnetic hcp Gd, fcc Cu and fcc Pb.", "r²SCAN can choose the wrong magnetic order in a metal."], "caution": "Some of these results are doubtful; see the notes after them.", "structure": {"cell": {"a": 4.608, "c": 7.45}, "sites": [["Gd", "2a", 0, 0, 0], ["Cu", "2b", "1/3", "2/3", 0.1755], ["Pb", "2b", "1/3", "2/3", 0.7694]], "relaxed_in": "r²SCAN", "before_relaxation": {"source": "a calculated one from the Open Quantum Materials Database", "space_group": "P6_3mc", "cell": {"a": 4.626, "c": 7.408}, "sites": [["Gd", "2a", 0, 0, 0], ["Cu", "2b", "1/3", "2/3", 0.1733], ["Pb", "2b", "1/3", "2/3", 0.7688]]}}, "values": {"formation_energy_eV_per_atom": -0.476, "energy_above_hull_meV_per_atom": 19, "cohesive_energy_eV_per_atom": 4.05, "band_gap_eV": 0.0, "states_at_fermi_level_per_eV_per_atom": 0.11, "unenhanced_sommerfeld_coefficient_mJ_per_K2_per_mol_of_atoms": 0.27, "density_g_per_cm3": 10.38, "volume_Å3_per_atom": 22.83, "magnetic_order": "antiferromagnetic", "kind_of_order_is_decided_in_this_method": true, "net_moment_μB_per_formula_unit": 0.0, "formation_energy_with_spin_orbit_eV_per_atom": -0.489, "band_gap_with_spin_orbit_eV": 0.0, "states_at_fermi_level_with_spin_orbit_per_eV_per_atom": 0.1, "dimensions_of_bonding": 3, "is_polar": true, "nearest_neighbours_Å": {"Cu–Pb": 2.75, "Gd–Cu": 2.96}, "neighbours": {"Gd": "6 Cu (3 at 2.96 and 3 at 3.59 Å), 6 Pb (3 at 3.17 and 3 at 3.33 Å) and 2 Gd at 3.73 Å", "Cu": "4 Pb (3 at 2.75 and 1 at 3.03 Å) and 6 Gd (3 at 2.96 and 3 at 3.59 Å)", "Pb": "4 Cu (3 at 2.75 and 1 at 3.03 Å) and 6 Gd (3 at 3.17 and 3 at 3.33 Å)"}, "lowest_mixture_of_other_formulas": [{"formula": "Gd5Pb4", "space_group": "Pnma", "share_of_atoms": 0.5, "formation_energy_eV_per_atom": -0.706, "structure_is_by_analogy": true}, {"formula": "Cu", "share_of_atoms": 0.333}, {"formula": "GdPb2", "space_group": "I4_1/amd", "share_of_atoms": 0.167, "formation_energy_eV_per_atom": -0.501, "structure_is_by_analogy": true}], "energy_above_that_mixture_meV_per_atom": -40}, "notes_on_the_results": {"notes": ["The crystal lies 19 meV per atom above another structure of this formula, one built by analogy with a form of GdAuPb, in space group F-43m. That structure has a formation energy of −0.496 eV per atom and 23.7 Å³ per atom, and is listed with 3 atoms in its primitive cell. On its own mesh of k-points, that structure's gap is zero in r²SCAN.", "The relaxed crystal is itself among the listed phases, one built by analogy with a form of TbCuPb.", "A non-collinear magnetic order, of which none was calculated, is likely to be lower.", "Its electrons could fill whole bands, but these overlap the next by at least 1.06 eV."]}, "run_times": {"relaxation_and_ground_state": ["Our DFT code, r²SCAN single point, 6 runs (6 atoms, spin-polarised): from 6 s (75 k-points) to 52 s (1,008 k-points) on 4 vCPUs (AMD EPYC), summing to 3.0 min.", "Our DFT code, r²SCAN single point, 5 runs (12 atoms, spin-polarised): from 17 s (243 k-points, light settings) to 42 s (504 k-points) on 16 vCPUs (AMD EPYC), summing to 2.6 min.", "Our DFT code, r²SCAN relaxation (6 atoms, 320 k-points, spin-polarised, 5 steps): 14 s on 16 vCPUs (AMD EPYC).", "Our DFT code, r²SCAN single point with band energies (12 atoms, 504 k-points, bands at 141 k-points, spin-polarised): 87 s on 16 vCPUs (AMD EPYC).", "Our DFT code, r²SCAN single point with density of states (12 atoms, 72 k-points, 576-point k-mesh for the density of states, spin-polarised): 28 s on 16 vCPUs (AMD EPYC).", "Our DFT code, r²SCAN+SOC single point with density of states (12 atoms, 72 k-points, 576-point k-mesh for the density of states): 7.1 min on 16 vCPUs (AMD EPYC).", "Together these used 3.4 vCPU-hours."]}}